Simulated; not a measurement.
{"formula": "BaInSi", "space_group": "P6_3/mmc", "property": "optical response and colour of a metal", "method": {"name": "r²SCAN", "program": "dft", "known_error": "In our tests on 21 metals, its reflectance near 633 nm missed the measured one by 4 percentage points in the median, but by 19 to 28 in copper, TiN and AuAl₂, and in an earlier test by 38 in VN."}, "notes": ["The spectrum is that of independent particles, without local fields or spin–orbit coupling. The free electrons' damping isn't calculated, but taken as 0.1 eV. The transitions between bands are smeared by 0.1 eV, and their lifetimes, which would smooth peaks and dips, are left out.", "A reflectance is a flat surface's at normal incidence, and the colour is that of its mirror reflection in daylight. They and ε are means over polarisations. The film is free-standing and has that mean ε, and the sunlight is AM1.5G. The sphere is far smaller than the wavelength, and a value for a range is a mean over photon energy.", "The lowest plasmon is taken as the first energy at which ε₁ rises through zero with an ε₂ under 2, or under 5 if that zero is sharp. The strongest peak of energy loss can lie far higher. Over 8 eV ε₁ often grazes zero, so the plasmon can be many eV wide, and another zero could have counted. Its energy hasn't been tested against measurement."], "values": {"unscreened_plasma_energy_of_free_electrons_eV": 2.68, "polarisation_of_plasmon_and_onset": "none, as they are those of the mean ε", "lowest_plasmon_eV": 10.91, "interband_onset_eV": null, "reflectance_percent": {"450 nm": 43, "550 nm": 42, "633 nm": 43, "650 nm": 42}, "permittivity_at_633_nm": {"ε1": 11, "ε2": 16}, "interband_ε2": {"0.5 eV": 10, "0.75 eV": 12, "1 eV": 6.4, "1.25 eV": 6.7, "1.5 eV": 11, "2 eV": 17, "3 eV": 13, "5 eV": 7.4}, "colour_CIELAB": {"L*": 71, "a*": 2, "b*": 0, "C*": 2}, "sunlight_absorbed_by_an_opaque_piece_percent": 58, "daylight_through_a_10_nm_film_percent": 27, "width_of_hyperbolic_range_eV": 0.0, "absorption_of_a_small_sphere_in_water_um2_per_um3": {"400 to 700 nm": 12, "700 to 1350 nm": 6.6}, "mean_interband_ε2_from_800_to_2500_nm": 8.9}, "structure": {"cell": {"a": 4.524, "c": 20.754}, "sites": [["Ba", "2a", 0, 0, 0], ["Ba", "2b", 0, 0, 0.25], ["In", "4f", "1/3", "2/3", 0.136], ["Si", "4f", "1/3", "2/3", 0.6112]], "relaxed_in": "r²SCAN", "starting_structure": "a calculated one from the Alexandria database"}, "ground_state": {"method": "r²SCAN", "program": "dft", "energy_above_hull_meV_per_atom": 70, "magnetic_order": "none"}, "notes_on_the_results": {"notes": ["The free electrons' plasma energy is 2.68 eV (2.6 across c and 2.8 along c). The mean ε₁ first rises through zero at 0.64 eV, but with an ε₂ of 14 that is too damped to count as a plasmon. The lowest zero that is sharp, or has little loss, is the plasmon at 10.91 eV.", "Up to 8 eV, the mean ε₂ of the transitions between bands has a local peak of 18 at 2.1 eV. It is already over 1 at 0.3 eV, the lowest energy that is looked at, so no onset is given. A clear window, in which it stays under 1 just above the plasmon, is looked for only where the plasmon lies under 5 eV.", "At 633 nm, by axis, ε is 16 + 21i across c and 2.8 + 6.1i along c. Depending on the polarisation, it reflects 50% across c and 28% along c, a contrast of 22 points.", "Between 0.5 and 5 eV, a small sphere of it in water absorbs with its most prominent peak at 1.01 eV, where its cross-section for each volume is 7.6 μm² per μm³ and ε is −3.6 + 6.6i for the polarisation that absorbs most. By 5 eV that cross-section has risen further, to 73. The sphere's plasmon needs ε₁ near −3.5 and a small ε₂.", "From 3.03 eV to 5.16 eV, ε₁ is negative for one polarisation and positive for another, and that is the widest of several such stretches. But to count as hyperbolic it has to be larger in size than ε₂ in both, and no such range is 0.05 eV wide. Within that stretch it comes nearest at 4.02 eV, where ε is −5.1 + 10i across c and 4.7 + 9.4i along c."]}, "run_times": {"this_property": ["r²SCAN single point with independent-particle optics (12 atoms, 300 k-points, 175 bands, k·p interpolation between the k-points): 4.4 min on 4 vCPUs (Intel Xeon)."]}}